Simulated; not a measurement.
{"material": "amorphous SiO₂/largely crystalline HfO₂ with an oxide layer of 75% Zr and 25% Ga", "family": "dipole layers between amorphous silica and largely crystalline hafnia", "design": {"dopant": "Ga", "codopant": "Zr", "share": 75}, "added_cations_1e14_per_cm2": {"Ga": 1.81, "Zr": 5.44}, "method": "Learned potentials made this structure. NEP89 quenched the two films, and PET-MAD relaxed them, and then, with every mass set to 25 u, melted the middle of the stack at 5000 K, held it at 3200 K for 4.5 ps, cooled it to 1400 K in 9 ps and then to 100 K, and relaxed it. r²SCAN at 500 eV (PAW, Γ point, dipole correction) then relaxed it for up to 12 steps, towards 0.12 eV/Å. Atoms tagged 0 stayed where the potentials put them, and those tagged 2 moved as one body. The undoped stacks' and crystalline oxides' values were calculated beforehand in the DFT code, with the same PAW files. A threshold shift is the vacuum step of a blank, which is the same stack with a layer of HfO₂, less this stack's.", "check_against_measurements": "This method missed its check: for six elements, differences between mean shifts were 0.32 V off, where 0.25 was allowed and predicting no change gives 0.44. That supports a large change's direction, and not its size. The other quantities are unchecked. No measured shift was compared for Ga. No measured shift was compared for Zr.", "limits": "There is no silicon channel, gate metal or fixed charge, and the layer was put at the interface by hand. The potentials have no explicit long-range electrostatics. PET-MAD's energies favour large dipoles more than r²SCAN's do, so it probably exaggerates differences between layers. The slab's free faces can set its gap. The melt's height is fixed by an assumed volume for each oxide, which the added thickness mostly repeats.", "note": "This is one small glass. Its step scatters from glass to glass by 0.6 to 1.2 V, depending on the layer, so only the mean of many is a prediction. A state's shares are as the DFT code divides it among the atoms, and another division would give other shares.", "zero_of_the_shifts": "The blank only adds HfO₂ to HfO₂, which should shift nothing, yet its vacuum step lies 0.26 ± 0.05 V from that of the stack with no layer, for an unknown cause. So the zero of these shifts is unsure by about that much, and those from the blank were mostly more negative than the measured ones. This layer's mean shift is negative from the blank and positive from the stack with no layer, so the calculation doesn't show which way it moves a threshold.", "threshold_shift_of_all_cells_V": {"mean": -0.152, "standard_error": 0.068, "cells": 128, "mean_from_the_stack_with_no_layer": 0.113}, "r2SCAN": {"vacuum_step_hafnia_less_silica_eV": -0.091, "slab_gap_eV": 3.475, "highest_filled_state_shares": {"O": 0.95, "Si": 0.0, "Hf": 0.05, "Zr": 0.0, "Ga": 0.0}, "lowest_empty_state_shares": {"O": 0.51, "Si": 0.09, "Hf": 0.04, "Zr": 0.17, "Ga": 0.19}, "threshold_shift_V": -0.793, "largest_force_left_eV_per_angstrom": 0.134, "dopants": {"Ga": {"effective_coordination_number": 3.75, "oxygen_bond_angstrom": 1.848, "share_of_its_oxygens_on_Si": 0.62, "share_of_its_oxygens_on_Hf": 0.25}, "Zr": {"effective_coordination_number": 4.94, "oxygen_bond_angstrom": 2.072, "share_of_its_oxygens_on_Si": 0.12, "share_of_its_oxygens_on_Hf": 0.75}}, "Si_O_Si_bridges": 43, "oxygens_on_one_Si": 10, "O_O_bonds": 0}, "structure_from_the_learned_potentials": {"cell_angstrom": [10.5, 10.5, 29.0], "elements": "O Si O O O O Si O O O Si O O Si O O Si Si Si O O Si O O O Si Si O Si O O O Si O O Si Si O O Si O Si O Si O O O O Si Si O O Si O O Si O O Si O O O O O O O Si O O O Si O O O Hf O O O O O Hf O O Hf O O Hf O O O Hf O O O Hf O O O Hf O Hf O O O O O O O O O O O Hf O O Hf Hf Hf O O Hf O O Hf Hf Hf Hf Hf Hf Hf O O O Hf Hf Hf O O O O O O Hf O Zr O Zr Zr O O O O O O O O O O Zr O Zr Ga O O Ga Zr O", "tags": "01001000101100110111010010110011010010011000100000010010000101110110111111221222111211221221211221211122211212222211212222212122211111112111121211111111111111111111111", "positions_angstrom": [[7.891, 5.193, 6.374], [9.098, 1.465, 10.733], [6.822, 0.282, 8.104], [1.609, 0.13, 8.055], [2.822, 9.083, 11.934], [0.536, 1.276, 5.933], [8.693, 3.921, 7.039], [8.406, 7.182, 8.076], [3.893, 1.349, 12.038], [0.491, 7.145, 7.968], [9.054, 4.739, 10.126], [7.873, 1.985, 9.844], [2.058, 3.404, 5.425], [9.74, 7.282, 9.014], [9.406, 6.29, 10.192], [6.725, 8.815, 10.149], [4.563, 2.6, 8.313], [2.839, 7.528, 11.534], [1.482, 5.052, 10.986], [7.591, 4.543, 10.779], [5.439, 8.671, 7.808], [9.562, 9.117, 11.359], [3.94, 5.146, 5.286], [1.858, 6.798, 5.695], [2.494, 5.018, 9.688], [4.308, 0.776, 5.984], [6.088, 5.181, 10.966], [0.185, 9.554, 12.413], [6.03, 9.64, 8.958], [7.02, 7.79, 5.902], [6.117, 8.924, 12.878], [4.077, 2.498, 9.859], [7.302, 1.797, 8.37], [10.048, 8.634, 9.868], [4.41, 7.724, 5.54], [0.564, 7.515, 6.372], [6.87, 8.158, 11.659], [9.622, 7.086, 5.744], [4.414, 2.258, 5.236], [3.758, 0.921, 10.471], [8.73, 10.458, 11.033], [1.221, 1.483, 8.857], [6.127, 2.892, 8.411], [3.434, 6.524, 6.022], [5.374, 2.897, 16.006], [3.928, 3.719, 7.359], [5.436, 10.142, 5.627], [4.317, 1.161, 7.576], [8.194, 6.815, 6.495], [3.628, 3.622, 5.77], [8.135, 2.38, 7.086], [1.414, 6.625, 11.437], [0.884, 2.815, 6.354], [3.536, 6.479, 7.632], [10.325, 1.627, 9.655], [1.424, 10.497, 6.433], [8.848, 4.271, 8.599], [2.868, 0.084, 5.696], [5.616, 8.594, 6.191], [0.036, 4.266, 10.759], [0.703, 9.109, 6.114], [6.342, 6.644, 11.575], [0.408, 4.233, 16.19], [4.791, 10.405, 9.806], [10.112, 3.799, 6.265], [2.172, 1.051, 10.16], [3.698, 6.059, 9.191], [1.507, 2.741, 7.87], [5.138, 5.366, 9.607], [8.459, 8.125, 12.001], [8.553, 2.509, 13.671], [3.502, 7.422, 10.04], [0.886, 6.802, 17.971], [1.988, 10.242, 14.906], [10.172, 0.594, 22.235], [8.424, 9.977, 21.948], [10.211, 0.898, 20.084], [6.672, 9.655, 23.76], [8.423, 7.254, 21.756], [8.42, 2.004, 21.748], [7.477, 4.376, 18.329], [6.604, 0.446, 20.002], [3.222, 2.096, 17.914], [4.921, 8.508, 23.337], [10.129, 6.036, 20.208], [7.982, 3.698, 16.484], [1.421, 8.51, 23.341], [1.42, 4.731, 21.95], [8.034, 1.102, 17.486], [4.921, 9.978, 21.945], [8.421, 3.255, 23.334], [6.806, 2.912, 19.53], [8.422, 4.729, 21.948], [0.925, 7.179, 15.435], [8.486, 7.079, 19.665], [3.172, 1.962, 23.704], [3.176, 7.214, 23.713], [4.789, 0.126, 15.197], [6.671, 5.843, 22.239], [3.184, 0.979, 20.124], [5.588, 8.716, 14.763], [9.235, 3.186, 18.662], [4.919, 4.73, 21.949], [6.668, 7.215, 23.708], [6.67, 1.963, 23.702], [1.472, 1.908, 13.081], [8.22, 8.853, 18.969], [4.918, 7.255, 21.753], [3.731, 6.662, 12.531], [4.919, 2.004, 21.748], [10.168, 1.961, 23.707], [1.421, 9.979, 21.948], [3.171, 0.594, 22.233], [1.418, 7.257, 21.758], [8.575, 6.278, 15.248], [8.359, 1.541, 19.543], [8.423, 8.507, 23.339], [1.443, 5.644, 19.485], [3.17, 9.656, 23.761], [1.418, 2.006, 21.751], [4.92, 3.255, 23.334], [10.173, 9.654, 23.764], [10.169, 7.212, 23.716], [10.147, 6.052, 16.413], [10.171, 5.845, 22.242], [1.464, 1.804, 19.387], [1.42, 3.257, 23.336], [6.673, 0.592, 22.233], [3.17, 5.845, 22.241], [6.466, 9.547, 18.33], [6.731, 9.41, 16.281], [3.361, 5.929, 17.446], [5.302, 0.709, 17.804], [6.443, 1.182, 16.006], [4.86, 6.101, 18.868], [4.861, 1.976, 19.419], [6.67, 4.403, 23.762], [6.818, 5.886, 19.867], [4.611, 3.932, 18.798], [1.462, 3.754, 19.187], [3.261, 6.044, 20.127], [10.17, 4.402, 23.764], [1.812, 10.465, 13.006], [3.169, 4.403, 23.764], [2.368, 7.665, 16.679], [9.093, 2.245, 12.146], [9.738, 2.477, 16.753], [3.084, 0.531, 16.39], [9.923, 2.58, 14.606], [2.648, 9.436, 17.479], [0.684, 1.388, 17.535], [5.302, 8.022, 18.576], [7.649, 1.379, 14.43], [5.283, 4.205, 11.984], [7.736, 3.898, 13.722], [2.26, 4.161, 12.161], [5.787, 6.564, 14.576], [8.753, 5.984, 18.004], [3.785, 3.8, 16.79], [6.06, 5.363, 17.199], [7.076, 5.093, 15.187], [3.97, 6.246, 14.228], [3.148, 4.775, 14.896], [2.561, 2.447, 15.562], [3.825, 3.218, 11.766], [1.467, 3.407, 14.283], [3.765, 7.907, 15.179]]}, "structure_after_r2SCAN": {"cell_angstrom": [10.5, 10.5, 29.0], "elements": "O Si O O O O Si O O O Si O O Si O O Si Si Si O O Si O O O Si Si O Si O O O Si O O Si Si O O Si O Si O Si O O O O Si Si O O Si O O Si O O Si O O O O O O O Si O O O Si O O O Hf O O O O O Hf O O Hf O O Hf O O O Hf O O O Hf O O O Hf O Hf O O O O O O O O O O O Hf O O Hf Hf Hf O O Hf O O Hf Hf Hf Hf Hf Hf Hf O O O Hf Hf Hf O O O O O O Hf O Zr O Zr Zr O O O O O O O O O O Zr O Zr Ga O O Ga Zr O", "tags": "01001000101100110111010010110011010010011000100000010010000101110110111111221222111211221221211221211122211212222211212222212122211111112111121211111111111111111111111", "positions_angstrom": [[7.891, 5.193, 6.374], [9.106, 1.408, 10.673], [6.822, 0.282, 8.104], [1.609, 0.13, 8.055], [2.83, 9.139, 11.722], [0.536, 1.276, 5.933], [8.693, 3.921, 7.039], [8.406, 7.182, 8.076], [3.963, 1.308, 12.008], [0.491, 7.145, 7.968], [9.094, 4.73, 10.124], [7.866, 1.987, 9.846], [2.058, 3.404, 5.425], [9.74, 7.282, 9.014], [9.42, 6.286, 10.188], [6.768, 8.792, 10.09], [4.563, 2.6, 8.313], [2.888, 7.552, 11.471], [1.537, 5.063, 10.942], [7.635, 4.512, 10.784], [5.439, 8.671, 7.808], [9.546, 9.109, 11.329], [3.94, 5.146, 5.286], [1.858, 6.798, 5.695], [2.545, 4.992, 9.647], [4.308, 0.776, 5.984], [6.125, 5.142, 10.913], [0.175, 9.583, 12.351], [6.03, 9.64, 8.958], [7.02, 7.79, 5.902], [6.133, 8.918, 12.768], [4.07, 2.477, 9.848], [7.302, 1.797, 8.37], [10.047, 8.641, 9.84], [4.41, 7.724, 5.54], [0.564, 7.515, 6.372], [6.893, 8.125, 11.589], [9.622, 7.086, 5.744], [4.414, 2.258, 5.236], [3.764, 0.894, 10.452], [8.679, 10.421, 10.98], [1.221, 1.483, 8.857], [6.127, 2.892, 8.411], [3.434, 6.524, 6.022], [5.59, 2.899, 15.637], [3.928, 3.719, 7.359], [5.436, 10.142, 5.627], [4.317, 1.161, 7.576], [8.194, 6.815, 6.495], [3.628, 3.622, 5.77], [8.135, 2.38, 7.086], [1.469, 6.645, 11.349], [0.884, 2.815, 6.354], [3.536, 6.479, 7.632], [10.291, 1.57, 9.562], [1.424, 10.497, 6.433], [8.848, 4.271, 8.599], [2.868, 0.084, 5.696], [5.616, 8.594, 6.191], [0.098, 4.272, 10.7], [0.703, 9.109, 6.114], [6.352, 6.623, 11.468], [0.652, 4.088, 16.048], [4.793, 10.382, 9.789], [10.112, 3.799, 6.265], [2.163, 1.054, 10.171], [3.755, 6.021, 9.167], [1.507, 2.741, 7.87], [5.192, 5.303, 9.535], [8.476, 8.083, 11.964], [8.761, 2.339, 13.594], [3.61, 7.38, 10.017], [1.163, 6.626, 17.866], [2.128, 10.114, 14.691], [10.752, 0.199, 22.025], [9.004, 9.583, 21.738], [10.785, 0.6, 19.86], [7.252, 9.261, 23.55], [9.003, 6.86, 21.546], [9.0, 1.61, 21.539], [7.708, 4.014, 18.186], [7.259, 0.052, 19.828], [3.751, 1.837, 17.738], [5.501, 8.114, 23.127], [10.684, 5.603, 19.994], [7.982, 3.088, 16.387], [2.001, 8.115, 23.131], [2.0, 4.337, 21.741], [8.656, 0.719, 17.349], [5.501, 9.584, 21.736], [9.001, 2.861, 23.125], [7.331, 2.581, 19.538], [9.002, 4.335, 21.739], [1.253, 7.014, 15.313], [9.057, 6.673, 19.451], [3.752, 1.568, 23.494], [3.756, 6.82, 23.503], [5.007, 0.063, 15.193], [7.251, 5.448, 22.03], [3.74, 0.662, 19.914], [5.789, 8.712, 14.693], [9.62, 2.936, 18.456], [5.499, 4.336, 21.74], [7.248, 6.82, 23.498], [7.25, 1.569, 23.493], [1.653, 1.933, 13.01], [8.776, 8.391, 18.625], [5.498, 6.861, 21.543], [3.74, 6.781, 12.557], [5.499, 1.61, 21.539], [10.748, 1.567, 23.498], [2.001, 9.585, 21.738], [3.751, 0.199, 22.024], [1.998, 6.863, 21.548], [8.834, 5.942, 15.131], [8.912, 1.263, 19.418], [9.003, 8.113, 23.129], [2.017, 5.378, 19.23], [3.75, 9.261, 23.551], [1.998, 1.612, 21.541], [5.5, 2.861, 23.125], [10.753, 9.26, 23.554], [10.749, 6.818, 23.507], [10.427, 5.892, 16.268], [10.751, 5.451, 22.033], [2.03, 1.512, 19.214], [2.0, 2.863, 23.127], [7.253, 0.198, 22.023], [3.75, 5.451, 22.032], [7.117, 9.332, 18.072], [7.123, 9.295, 16.027], [3.643, 5.73, 17.46], [6.013, 0.618, 17.697], [6.782, 1.234, 15.881], [5.388, 6.021, 18.725], [5.41, 1.718, 19.276], [7.25, 4.009, 23.552], [7.289, 5.597, 19.71], [5.346, 3.667, 18.506], [2.052, 3.474, 18.928], [3.831, 5.663, 19.962], [10.75, 4.008, 23.555], [1.84, 10.482, 12.842], [3.749, 4.009, 23.554], [2.622, 7.505, 16.631], [9.308, 2.175, 12.058], [10.074, 2.132, 16.646], [3.166, 0.396, 16.195], [10.116, 2.421, 14.537], [2.849, 9.317, 17.351], [1.197, 1.184, 17.299], [5.791, 7.906, 18.372], [7.892, 1.118, 14.226], [5.296, 4.204, 11.947], [7.891, 3.687, 13.642], [2.327, 4.207, 12.126], [6.051, 6.413, 14.369], [9.109, 5.509, 17.831], [4.092, 3.628, 16.666], [6.463, 5.307, 17.038], [7.213, 4.914, 15.068], [4.217, 6.174, 14.138], [3.401, 4.695, 14.808], [2.792, 2.374, 15.463], [3.85, 3.182, 11.774], [1.679, 3.409, 14.256], [4.096, 7.753, 15.231]]}, "run_times": ["melt and quench of 2 cells with the learned potential PET-MAD, 64 runs (167 atoms): 3,161 to 8,061 s each on 4 vCPUs (AMD EPYC).", "r²SCAN relaxation, 128 runs (167 atoms): 102 to 1,540 s each on 16 vCPUs (AMD EPYC, Intel Xeon).", "HSE06 single point, 4 runs (167 atoms): 429 to 644 s each on 16 vCPUs (AMD EPYC)."]}